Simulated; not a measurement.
{"formula": "BiGa3(BO3)4", "space_group": "R32", "property": "Pockels effect", "method": {"name": "r²SCAN perturbation theory for χ⁽²⁾, the Raman tensors, the Born charges and the vibrations at Γ, in a clamped cell at 0 K and at low optical frequency", "program": "The DFT code, with our own scripts for combining those by Veithen, Gonze and Ghosez's formula", "known_error": "In our tests on ten bulk crystals with gaps over 1.5 eV in r²SCAN, a main entry was typically 16% from the measured one and 0.6 to 1.3 times it, but three or four times off against films of AlN and GaN, and other entries were rougher."}, "notes": ["r is in Voigt's notation, with x along a and z along c. Symmetry gives the entries that aren't listed, and all change sign in the inverted crystal.", "Each largest value is over all polarisations of the light and directions of the field. The field's sense, which isn't given, is the one that makes r positive, and its parts' signs follow that.", "A field E changes the refractive index n by −n³rE/2.", "A direction in square brackets is a lattice vector's.", "The tests that give the known error had no compound of Bi.", "The values leave out spin–orbit coupling.", "The remaining notes are on the crystal's structure and ground state.", "With spin–orbit coupling a gap in r²SCAN is usually too narrow, so it needn't be nearer the real one than the gap without."], "values": {"largest_r_pm_per_V": 1.37, "largest_n3r_pm_per_V": 10.3, "largest_n3r_over_the_permittivity_along_the_field_pm_per_V": 0.84, "of_the_largest_r": {"light_polarised": "at θ = 84° from z and φ = −30° from x", "field": "along [110]", "electrons_part_pm_per_V": 0.99, "ions_part_pm_per_V": 0.38, "clamped_permittivity_along_the_field": 12.2, "vibrations_that_give_most": [{"frequency_cm-1": 316, "part_pm_per_V": 0.29, "kinetic_energy": "80% on O and 14% on Ga"}, {"frequency_cm-1": 1314, "part_pm_per_V": 0.14, "kinetic_energy": "72% on B and 28% on O"}, {"frequency_cm-1": 258, "part_pm_per_V": -0.11, "kinetic_energy": "63% on O and 31% on Ga"}]}, "r_pm_per_V": {"r11": -1.35, "r41": 0.14}, "electrons_parts_pm_per_V": {"r11": -1.0, "r41": 0.0}, "ions_parts_pm_per_V": {"r11": -0.36, "r41": 0.14}, "refractive_indices_for_light_polarised": {"across c": 1.958, "along c": 1.859}}, "structure": {"cell": {"a": 9.512, "c": 7.479}, "sites": [["Bi", "3a", 0, 0, 0], ["Ga", "9d", 0.5529, 0, 0], ["B", "3b", 0, 0, 0.5], ["B", "9e", 0.4455, 0, 0.5], ["O", "9e", 0.5905, 0, 0.5], ["O", "9e", 0.8545, 0, 0.5], ["O", "18f", 0.0285, 0.2165, 0.1867]], "relaxed_in": "r²SCAN", "starting_structure": "a calculated one from the Alexandria database"}, "ground_state": {"method": "r²SCAN", "program": "dft", "energy_above_hull_meV_per_atom": 8, "magnetic_order": "none"}, "notes_on_the_results": {"notes": ["The electrons' response keeps r²SCAN's own gap, which is about 4.8 eV on its k-mesh, though a mesh can miss the band edges. The cell is clamped, as above its acoustic resonances, so the part that a piezoelectric strain adds is left out.", "The product n³r is largest for about the same light and field as r.", "The ratio of n³r to the clamped permittivity along the field is largest for about the same light and field as r.", "The remaining notes are on the crystal's structure and ground state.", "Without spin–orbit coupling, a wide gap in r²SCAN of an oxide of Bi is typically within about 10% of the measured edge of absorption."]}, "run_times": {"this_property": ["r²SCAN DFPT Raman tensors and χ⁽²⁾ with their ground state (20 atoms, 3×3×3 k-mesh, further k-points of its own for the field's response): 34 s on 16 vCPUs (AMD EPYC).", "r²SCAN DFPT Γ-point phonons, permittivity and Born charges with their ground state (20 atoms, 54 k-points, further k-points of its own for the field's response): 38 s on 16 vCPUs (AMD EPYC).", "Together these used 19 vCPU-minutes."]}}